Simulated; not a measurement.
{"formula": "Ni14AlSi", "space_group": "P4/mmm", "property": "orbital make-up of the electronic states", "method": {"name": "r²SCAN, with Löwdin's projections of the states", "program": "our DFT code", "known_error": "In our tests on 61 crystals, our DFT code and VASP agreed within 0.05 eV on a centre and 1 point on a share nine times in ten, but another choice of orbitals often changes a share by 10 to 60% of itself, and typically moves a centre by 0.1 eV, or by 0.3 for an early metal's d and 0.7 for a metal's p."}, "notes": ["Our DFT code projects the states on free atoms' orbitals, made orthogonal by Löwdin's method, and our own script averages over energy, so counts and shares are approximate.", "A shell's centre is the mean energy of the middle 80% of its filled states, over all its element's atoms, and its marks are the means around their 10% and 90% points. Its count includes its share of the bonds, so a formally empty shell has one too.", "Energies are from the Fermi level, and states are counted down to −12 eV, or −17 for Al 3p and Si 3p. A shell may have gaps between its marks, so its centre is a mean and needn't be a level. Weight in a distant band can pull a mark far out, and the centre too.", "Densities of states are of both spins, and are converged to about 5%, except beside narrow peaks and in dips. Those at the Fermi level are averaged over about 0.1 eV, so beside a steep edge they take in its tail.", "The rest of the states lies in shells that aren't named, such as most elements' outer s, or in no orbital, as between the atoms. Most metals' empty p shells aren't projected on, so their neighbours' counts and shares take in part of that weight.", "The remaining notes are on the crystal's structure and ground state.", "r²SCAN can give a metal moments that are too large, or that the real one lacks, and can choose the wrong order."], "values": {"filled_shells": {"Ni 3d": {"electrons_per_atom": 8.8, "centre_eV": -2.31, "lower_mark_eV": -4.3, "upper_mark_eV": -0.8}, "Al 3p": {"electrons_per_atom": 2.5, "centre_eV": -4.5, "lower_mark_eV": -7.8, "upper_mark_eV": -1.7}, "Si 3p": {"electrons_per_atom": 3.1, "centre_eV": -5.09, "lower_mark_eV": -7.6, "upper_mark_eV": -2.0}}, "states_at_the_fermi_level_per_eV_per_atom": 1.17, "mean_states_per_eV_per_atom_in_ranges_from_the_fermi_level": {"−1.5 to 0 eV": 1.65, "−0.3 to 0 eV": 0.96, "0 to 0.3 eV": 1.14, "0 to 1.5 eV": 0.56}, "shares_at_the_fermi_level_percent": {"Ni 3d": 92, "Si 3p": 1, "Al 3p": 1, "the rest": 6}, "states_at_the_fermi_level_per_eV_per_atom_of_its_element": {"Ni 3d": 1.22, "Al 3p": 0.17, "Si 3p": 0.24}}, "structure": {"cell": {"a": 4.945, "c": 6.954}, "sites": [["Ni", "1a", 0, 0, 0], ["Ni", "1c", 0.5, 0.5, 0], ["Ni", "2e", 0, 0.5, 0.5], ["Ni", "2f", 0, 0.5, 0], ["Ni", "8r", 0.2524, 0.2524, 0.2487], ["Al", "1b", 0, 0, 0.5], ["Si", "1d", 0.5, 0.5, 0.5]], "relaxed_in": "r²SCAN", "starting_structure": "a calculated one from the Alexandria database"}, "ground_state": {"method": "r²SCAN", "program": "our DFT code", "energy_above_hull_meV_per_atom": 32, "magnetic_order": "ferromagnetic"}, "notes_on_the_results": {"notes": ["Within 1.5 eV of the Fermi level the density of states, per eV and atom and averaged over about 0.1 eV, is highest (2.72) at −1.10 eV. Within 1.5 eV of the Fermi level it is lowest (0.29) at +1.15 eV."]}, "run_times": {"this_property": ["Our DFT code, r²SCAN single point with density of states (16 atoms, 245 k-points, 1,690-point k-mesh for the density of states, spin-polarised): 2.4 min on 16 vCPUs (Intel Xeon)."]}}